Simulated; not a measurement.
{"formula": "LiPtF5", "space_group": "C2/c", "property": "band gap", "method": {"name": "HSE06, without phonons or spin–orbit coupling, but for the values that name the coupling", "program": "dft", "known_error": "We have no test on such crystals, and in our tests on nine compounds of Pd, Pt or Ir without moments, none an oxide, fluoride or chloride, HSE06 missed the measured gap by 0.3 eV on average, either way."}, "notes": ["If this gap lies between the filled and the empty d levels of Pt, excitations within that shell can absorb light far below it.", "The change that spin–orbit coupling makes to the gap is from HSE06 made self-consistent with it.", "Coordinates of k are in the reciprocal axes of the conventional cell."], "structure": {"cell": {"a": 7.782, "b": 7.367, "c": 7.337, "beta": 117.21}, "sites": [["Li", "4e", 0, 0.4119, 0.25], ["Pt", "4a", 0, 0, 0], ["F", "4e", 0, 0.9013, 0.25], ["F", "8f", 0.0492, 0.2497, 0.4598], ["F", "8f", 0.2262, 0.4516, 0.8489]], "relaxed_in": "r²SCAN", "starting_structure": "a calculated one from the Alexandria database"}, "values": {"band_gap_eV": 2.68, "gap_type": "direct", "valence_top_at": "zone-boundary point k = (0, 1, 0)", "conduction_bottom_at": "zone-boundary point k = (0, 1, 0)", "least_direct_gap_eV": 2.68, "band_gap_with_spin_orbit_eV": 2.73, "least_direct_gap_with_spin_orbit_eV": 2.73}, "ground_state": {"method": "r²SCAN", "program": "dft", "energy_above_hull_meV_per_atom": 44, "band_gap_eV": 1.09, "band_gap_with_spin_orbit_eV": 1.11, "magnetic_order": "none"}, "run_times": {"this_property": ["HSE06 single point with band energies, 2 runs (14 atoms): 6 s (3×3×3 k-mesh, bands at 1 k-point) and 15 s (100 k-points, bands at 6 k-points) on 16 vCPUs (AMD EPYC).", "HSE06+SOC single point with band energies (14 atoms, 3×3×3 k-mesh, bands at 1 k-point): 96 s on 16 vCPUs (Intel Xeon).", "Together these used 31 vCPU-minutes."]}}